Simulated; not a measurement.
{"series": "Guests put into the same voids of amorphous TiSi, in which only the guest changes", "guest": "Rh", "host": "amorphous TiSi", "what": "One extra Rh atom, put in turn into each cell's roomiest void and the roomiest that lies 4.5 Å or more from that, and the lowest way that was found out of the place in which it comes to rest. That can be the site of a host atom, which it has pushed away. These are single hops, often uphill or with neighbours moving too, and not a path across the film.", "method": "Plane-wave PAW DFT in our DFT code, in neutral cells at the host's own lattice, with a Gaussian smearing of 0.1 eV and no vibrational terms. r²SCAN relaxed the atoms to about 0.025 eV/Å, and ran climbing-image elastic bands to 0.06, at the one k-point (¼, ¼, ¼) and without the program's default test that a top has only one unstable direction. Its energies are single points with a search for lower electronic states, on a shifted 2×2×2 mesh, with a smooth cutoff centred on 510 eV, and are extrapolated to no smearing. PBEsol and RPBE have the same structures, scaled to the host's volume in that functional, with no relaxation or search of their own, so a very low barrier can come out negative. They start from r²SCAN's state, or for a foreign guest from V to Ni afresh, with a moment on it.", "search": "The learned potential PET-MAD-S 1.6 let the guest fall, up to six times, to any lower state that it found within 2 Å or behind a barrier under 0.3 eV. It then pulled it in up to 16 directions until it rested in a well 2 Å or more away, and relaxed up to six of those paths. r²SCAN ran up to four of the lowest. From r²SCAN's start, another learned potential then made bands to up to 32 points around the guest, and r²SCAN ran up to three of the lowest. Where r²SCAN met a lower start, both searches proposed again from there, for up to six rounds in all. r²SCAN's lowest band from the last start that moves the guest 1.8 Å or more is given, with any that ends in a well preferred. In 1 of the voids a like guest's result pointed to a much lower path or site, so its path, or its whole structure with this guest in its place, was tried too, with more rounds from any lower start. ", "definitions": "The solution energy is the cell's with the guest, less the host's and that of an atom of the guest's element. Where the host relaxed to a lower state once the guest was taken out, that state is the reference (host_settled_by_eV). The barrier is the path's top over its start, and the top over the element is the sum of those two. Any settling of the glass along the path counts in its top and end. An element's reference is its crystal, relaxed in each functional: face-centred cubic Rh. A rate is (kT/h) exp(−barrier/kT), with that prefactor assumed, for a guest that is already at the start. It ignores the hop back, and so is no rate of diffusion. Neighbours lie within 0.45 Å of the sum of the two covalent radii. Charges and volumes are Bader's, and are null where the program warned of unstable basins at or beside the guest, and for Be, whose charges proved erratic. Moments are Hirshfeld's, and in a host that is otherwise no magnet a small one on the cell alone may be an artefact. atoms_near lists those within 3.6 Å of the guest, by their x, y and z from it in Å. band is at the one k-point, and gives each image's distance of the guest from its start in Å, and its energy in eV. Of the other bands, an unfinished one was usually stopped as too high, so its top is no saddle, and one to no well ends under 0.05 eV below its top. band's_warnings are the program's own codes. estimated_change_at_a_relaxed_volume_eV comes from the pressures and the bulk modulus, and isn't included in any value.", "lab_check": "This missed its check. It rests on three loose measurements of Cu's activation energy, with a mark of 25% on average. The last probably includes the energy of solution, and our mean top over the element is 58% under it. We found no value that we could use for amorphous Ta–N, Ta–Si–N, Ti–Si–N, W–N or a carbide. In 32 scored cases in metallic glasses the same barrier was on average 53% off, and too low in all. So these single hops' barriers and rates shouldn't be taken for those of long-range diffusion. No solution energy was checked.", "known_errors": "Sites differ, so in nitrides and carbides a case's mean solution energy has a standard error of about 0.24 eV (34% of its typical size), and its mean barrier one of 0.23 eV (18%). In other hosts those are 0.16 eV (26%) and 0.18 eV (16%). A missed path leaves a barrier too high, and a missed site leaves a solution energy too high and usually its barrier too low. A settling of the glass that no run exposed counts as binding, and leaves a solution energy too low. The later rounds of the search lowered the first round's top by over 0.1 eV in 161 of 791 voids. In 5% of hops the motion across the top is chiefly the host's, so the barrier of the guest's own step may differ. In 15 cases, a search twice as hard from another seed moved 90 solution energies by a mean of 0.24 eV (31% of their mean size): 22 down and 14 up by over 0.1 eV, and at worst by 2.0. It moved 88 barriers by a mean of 0.29 eV (22% of their mean size): 22 down and 24 up by over 0.1 eV, and at worst by 2.5. It moved those 15 cases' mean barriers by a mean of 0.16 eV (12% of their mean size). Going from the one k-point to the mesh moved 1309 barriers of voids and vacancies by a mean of 0.05 eV (5% of their mean size), and a 3×3×3 mesh then moved 16 voids' barriers by a mean of 0.02 eV (1% of their mean size). VASP's r²SCAN, on the same structures, differed from 23 barriers by a mean of 0.005 eV (0.5% of their mean size). The test of a top's order left 13 voids' barriers unchanged, 12 of them in metallic glasses. Three more, in trial cells of nitrides, gave no comparison, as the repeat found a lower start. No larger cell was tried.", "the_host": {"cells": "3 periodic cells with no surface, chosen from four or five for a low energy and no strong Bragg peak, though so small a cell can be partly ordered or demixed. Learned potentials quenched them from the melt (NEP89, under 1 GPa, at about 2, 10 and 30 K/ps). The learned PET-MAD-S 1.6 annealed each briefly and kept whichever of 450 or more local disturbances, swaps of unlike atoms among them, lowered it, and r²SCAN relaxed it to about zero stress. Such a glass can still settle further, and a deposited film can be more porous, less pure or crystalline.", "atoms_in_a_cell": {"Si": 54, "Ti": 54}, "in_r²SCAN_without_spin": {"density_g_cm3": 4.21, "one_cell's_rough_bulk_modulus_GPa": 140, "states_at_the_Fermi_level_per_eV_and_atom": 0.58}}, "over_the_voids": {"solution_energy_eV": {"count": 6, "mean": {"r²SCAN": -1.45, "PBEsol": -1.34, "RPBE": -1.34}, "r²SCAN's_range": [-1.93, -0.62], "r²SCAN's_standard_error": 0.2, "methods'_agreement_beyond_0.05_eV": {"on_each_member's_sign": {"agree": 6, "disagree": 0}, "on_each_pair's_order": {"agree": 14, "disagree": 0, "too_close_to_tell": 1}}}, "barrier_eV": {"count": 6, "mean": {"r²SCAN": 1.54, "PBEsol": 1.57, "RPBE": 1.45}, "r²SCAN's_range": [0.87, 2.18], "r²SCAN's_standard_error": 0.21, "methods'_agreement_beyond_0.05_eV": {"on_each_member's_sign": {"agree": 6, "disagree": 0}, "on_each_pair's_order": {"agree": 14, "disagree": 0, "too_close_to_tell": 1}}}, "top_over_the_element_eV": {"count": 6, "mean": {"r²SCAN": 0.09, "PBEsol": 0.23, "RPBE": 0.11}, "r²SCAN's_range": [1.04], "r²SCAN's_standard_error": 0.25, "methods'_agreement_beyond_0.05_eV": {"on_each_member's_sign": {"agree": 5, "disagree": 0, "too_close_to_tell": 1}, "on_each_pair's_order": {"agree": 14, "disagree": 0, "too_close_to_tell": 1}}}}, "voids": [{"cell": 1, "solution_energy_eV": {"r²SCAN": -1.93, "PBEsol": -1.77, "RPBE": -1.75}, "end_over_start_eV": {"PBEsol": 0.95, "RPBE": 0.9}, "barrier_in_VASP_on_the_same_structures_eV": {"r²SCAN": 1.21}, "log10_of_the_hop's_rate_per_s": {"100 °C": {"r²SCAN": -3.5, "PBEsol": -2.9, "RPBE": -2.0, "spread": 1.5}, "400 °C": {"r²SCAN": 4.1, "PBEsol": 4.4, "RPBE": 4.9, "spread": 0.8}}, "host_settled_by_eV": {"r²SCAN": 0.14}, "in_r²SCAN": {"start's_distance_from_the_void_Å": 0.6, "at_the_start": {"neighbours": {"Si": {"count": 6, "shortest_Å": 2.28, "mean_Å": 2.41}, "Ti": {"count": 5, "shortest_Å": 2.8, "mean_Å": 3.07}}, "charge_e": -1.57, "volume_Å³": 19.0, "moment_μB": 0.0, "atoms_near": "Si -1.61 -0.18 1.60; Si 1.54 -0.18 -1.74; Si 0.00 2.26 -0.77; Si -2.01 -0.26 -1.31; Si 1.76 -1.74 0.17; Si 1.84 1.60 0.75; Ti 1.18 -0.57 2.47; Ti -0.23 -2.46 -1.48; Ti -0.53 2.16 1.93; Ti -0.80 -2.84 1.55; Ti -0.05 1.23 -3.17"}, "host_atoms_displaced_over_1_Å_at_the_start": {"Si": 2, "Ti": 1}, "rise_in_the_cell's_pressure_on_insertion_GPa": 1.13, "estimated_change_at_a_relaxed_volume_eV": {"solution_energy": -0.07, "barrier": -0.02}, "at_the_top": {"neighbours": {"Si": {"count": 6, "shortest_Å": 2.32, "mean_Å": 2.44}, "Ti": {"count": 5, "shortest_Å": 2.6, "mean_Å": 2.9}}, "charge_e": -1.57, "volume_Å³": 18.2, "moment_μB": 0.0, "atoms_near": "Si -2.04 -0.38 1.03; Si 2.37 0.05 -0.02; Si 0.44 -0.94 2.15; Si 0.88 2.16 0.71; Si -1.59 0.51 -1.92; Si 1.25 -1.03 -2.01; Ti 1.02 1.52 -1.84; Ti 0.82 -2.61 0.14; Ti -1.41 -2.06 -1.46; Ti -1.49 2.47 -0.26; Si -1.37 -2.67 1.28; Ti -0.02 1.28 3.12"}, "moving_most_across_the_top": "Si, 2.3 Å from the guest", "at_the_end": {"neighbours": {"Si": {"count": 7, "shortest_Å": 2.27, "mean_Å": 2.55}, "Ti": {"count": 5, "shortest_Å": 2.62, "mean_Å": 2.81}}, "charge_e": -1.62, "volume_Å³": 18.2, "moment_μB": 0.0}, "jump_Å": 2.51, "neighbours_left_behind": 5, "other_atoms_that_moved_over_1_Å": ["Si 1.9", "Si 1.3"], "band": [[0.0, 0.0], [0.3, 0.25], [0.7, 0.67], [1.3, 0.88], [1.8, 0.81], [1.9, 0.94], [1.9, 1.21], [1.9, 1.29], [2.0, 1.23], [2.2, 1.15], [2.5, 1.02]], "other_bands'_tops_eV": ["1.65", "1.65", "1.92 (unfinished)", "1.94 (unfinished)", "2.01 (unfinished)", "2.01 (unfinished)"], "moved_with_spin": false, "rise_in_the_cell's_pressure_from_start_to_top_GPa": 0.22}}, {"cell": 1, "solution_energy_eV": {"r²SCAN": -1.53, "PBEsol": -1.37, "RPBE": -1.37}, "barrier_eV": {"r²SCAN": 1.53, "PBEsol": 1.61, "RPBE": 1.39}, "top_over_the_element_eV": {"r²SCAN": 0.0, "PBEsol": 0.24, "RPBE": 0.01}, "end_over_start_eV": {"r²SCAN": 1.31, "PBEsol": 1.25, "RPBE": 1.14}, "log10_of_the_hop's_rate_per_s": {"100 °C": {"r²SCAN": -7.8, "PBEsol": -8.8, "RPBE": -5.9, "spread": 2.9}, "400 °C": {"r²SCAN": 1.7, "PBEsol": 1.1, "RPBE": 2.8, "spread": 1.7}}, "in_r²SCAN": {"start's_distance_from_the_void_Å": 0.5, "at_the_start": {"neighbours": {"Si": {"count": 6, "shortest_Å": 2.3, "mean_Å": 2.49}, "Ti": {"count": 6, "shortest_Å": 2.55, "mean_Å": 2.95}}, "charge_e": -1.48, "volume_Å³": 18.6, "moment_μB": 0.0, "atoms_near": "Si -1.94 1.19 -0.36; Si 1.82 1.48 -0.40; Si 0.66 -0.05 -2.32; Ti -0.51 -2.43 -0.57; Si -0.53 2.14 1.35; Si -1.08 -0.96 2.15; Ti 1.41 0.50 2.22; Si 1.07 -1.96 1.49; Ti 2.43 -1.18 -0.76; Ti -0.07 2.50 -1.78; Ti -1.89 0.06 -2.65; Ti -3.00 -1.39 0.39"}, "host_atoms_displaced_over_1_Å_at_the_start": {}, "rise_in_the_cell's_pressure_on_insertion_GPa": 1.2, "estimated_change_at_a_relaxed_volume_eV": {"solution_energy": -0.05, "barrier": -0.07}, "at_the_top": {"neighbours": {"Si": {"count": 4, "shortest_Å": 2.26, "mean_Å": 2.46}, "Ti": {"count": 7, "shortest_Å": 2.45, "mean_Å": 2.99}}, "charge_e": -1.42, "volume_Å³": 19.3, "moment_μB": 0.0}, "moving_most_across_the_top": "the guest", "at_the_end": {"neighbours": {"Si": {"count": 4, "shortest_Å": 2.24, "mean_Å": 2.44}, "Ti": {"count": 6, "shortest_Å": 2.42, "mean_Å": 2.84}}, "charge_e": -1.67, "volume_Å³": 19.7, "moment_μB": 0.0}, "jump_Å": 2.61, "neighbours_left_behind": 7, "other_atoms_that_moved_over_1_Å": [], "band": [[0.0, 0.0], [0.1, 0.15], [0.3, 0.44], [0.6, 0.8], [0.8, 1.14], [1.3, 1.39], [2.2, 1.54], [2.6, 1.37], [2.6, 1.33], [2.6, 1.31]], "other_bands'_tops_eV": ["1.78", "1.85 (unfinished)", "2.20 (unfinished)", "2.40 (unfinished)"], "proposed_paths_that_gave_no_band": 1, "moved_with_spin": false, "rise_in_the_cell's_pressure_from_start_to_top_GPa": 0.61}}, {"cell": 2, "solution_energy_eV": {"r²SCAN": -1.86, "PBEsol": -1.74, "RPBE": -1.7}, "barrier_eV": {"r²SCAN": 2.14, "PBEsol": 2.14, "RPBE": 1.95}, "top_over_the_element_eV": {"r²SCAN": 0.27, "PBEsol": 0.4, "RPBE": 0.25}, "end_over_start_eV": {"r²SCAN": 1.98, "PBEsol": 1.95, "RPBE": 1.79}, "log10_of_the_hop's_rate_per_s": {"100 °C": {"r²SCAN": -16.0, "PBEsol": -16.1, "RPBE": -13.4, "spread": 2.7}, "400 °C": {"r²SCAN": -2.8, "PBEsol": -2.9, "RPBE": -1.4, "spread": 1.5}}, "in_r²SCAN": {"start's_distance_from_the_void_Å": 0.3, "at_the_start": {"neighbours": {"Si": {"count": 5, "shortest_Å": 2.28, "mean_Å": 2.44}, "Ti": {"count": 7, "shortest_Å": 2.6, "mean_Å": 3.04}}, "charge_e": -1.52, "volume_Å³": 19.2, "moment_μB": 0.0, "atoms_near": "Si 1.65 -0.71 1.40; Si -1.70 -1.49 0.53; Si 0.71 -0.89 -2.02; Si -1.55 1.76 -0.58; Ti 0.08 1.88 1.79; Ti -1.93 -0.73 -1.85; Si 1.79 2.20 -0.25; Ti 0.55 1.82 -2.38; Ti -0.32 -1.55 2.70; Ti -2.70 0.61 1.50; Si 2.58 -1.86 -0.44; Ti 0.12 -3.15 -0.83; Ti 3.03 0.37 -1.37; Si 2.92 1.30 1.61"}, "host_atoms_displaced_over_1_Å_at_the_start": {}, "rise_in_the_cell's_pressure_on_insertion_GPa": 0.91, "estimated_change_at_a_relaxed_volume_eV": {"solution_energy": -0.03, "barrier": -0.05}, "at_the_top": {"neighbours": {"Si": {"count": 3, "shortest_Å": 2.31, "mean_Å": 2.54}, "Ti": {"count": 7, "shortest_Å": 2.37, "mean_Å": 2.96}}, "charge_e": -1.41, "volume_Å³": 21.7, "moment_μB": 0.0, "atoms_near": "Si -0.68 1.23 -1.83; Si -0.65 -2.21 0.35; Ti 1.48 0.98 1.58; Ti -1.66 -0.18 1.97; Ti -0.80 -1.79 -2.13; Si 2.55 -1.32 0.79; Ti 0.98 2.89 -0.71; Ti -1.36 2.58 1.30; Ti 1.60 0.80 -2.67; Si 1.77 -1.76 -2.05; Ti -3.01 0.93 -1.03; Si 2.97 1.35 -0.61"}, "moving_most_across_the_top": "the guest", "at_the_end": {"neighbours": {"Si": {"count": 2, "shortest_Å": 2.33, "mean_Å": 2.34}, "Ti": {"count": 7, "shortest_Å": 2.36, "mean_Å": 2.84}}, "charge_e": -1.59, "volume_Å³": 22.3, "moment_μB": 0.0}, "jump_Å": 1.98, "neighbours_left_behind": 6, "other_atoms_that_moved_over_1_Å": ["Si 1.5"], "band": [[0.0, 0.0], [0.0, 0.1], [0.1, 0.28], [0.2, 0.64], [0.4, 1.14], [0.6, 1.47], [1.0, 2.05], [1.4, 2.22], [1.7, 2.16], [1.9, 2.08], [2.0, 2.04]], "other_bands'_tops_eV": ["2.49", "2.53 (unfinished)", "2.58 (unfinished)", "2.73 (unfinished)", "2.40 (unfinished)"], "moved_with_spin": false, "rise_in_the_cell's_pressure_from_start_to_top_GPa": 0.56}}, {"cell": 2, "took_the_site_of_a_host_atom": "Si", "solution_energy_eV": {"r²SCAN": -1.14, "PBEsol": -0.96, "RPBE": -1.05}, "barrier_eV": {"r²SCAN": 2.18, "PBEsol": 2.24, "RPBE": 2.1}, "top_over_the_element_eV": {"r²SCAN": 1.04, "PBEsol": 1.27, "RPBE": 1.05}, "end_over_start_eV": {"r²SCAN": 1.86, "PBEsol": 1.98, "RPBE": 1.8}, "log10_of_the_hop's_rate_per_s": {"100 °C": {"r²SCAN": -16.6, "PBEsol": -17.3, "RPBE": -15.5, "spread": 1.8}, "400 °C": {"r²SCAN": -3.2, "PBEsol": -3.6, "RPBE": -2.6, "spread": 1.0}}, "in_r²SCAN": {"start's_distance_from_the_void_Å": 2.0, "at_the_start": {"neighbours": {"Si": {"count": 4, "shortest_Å": 2.26, "mean_Å": 2.37}, "Ti": {"count": 7, "shortest_Å": 2.65, "mean_Å": 2.95}}, "charge_e": -1.73, "volume_Å³": 20.9, "moment_μB": 0.0, "atoms_near": "Si -1.38 -1.42 1.08; Si -1.06 -0.07 -2.11; Si 1.38 0.67 -1.82; Si 1.49 0.27 1.98; Ti 1.61 2.09 0.22; Ti 2.44 -1.20 0.06; Ti -0.89 2.49 -1.11; Ti -1.03 1.24 2.45; Ti -2.91 0.44 -0.26; Ti 0.97 -1.66 -2.61; Ti 0.03 -3.22 -0.55"}, "host_atoms_displaced_over_1_Å_at_the_start": {"Si": 2}, "rise_in_the_cell's_pressure_on_insertion_GPa": 1.37, "estimated_change_at_a_relaxed_volume_eV": {"solution_energy": -0.07, "barrier": -0.06}, "at_the_top": {"neighbours": {"Si": {"count": 3, "shortest_Å": 2.28, "mean_Å": 2.39}, "Ti": {"count": 5, "shortest_Å": 2.38, "mean_Å": 2.81}}, "charge_e": -1.47, "volume_Å³": 20.9, "moment_μB": 0.0, "atoms_near": "Si -1.94 0.88 0.81; Si 0.87 -1.41 1.64; Ti -0.66 -1.90 -1.26; Ti 2.23 0.88 -0.59; Si 0.86 1.87 1.54; Ti 0.35 -0.07 -3.00; Ti -0.44 0.38 3.02; Ti -1.77 -1.79 1.79; Si 0.51 2.25 -2.07; Si -1.76 1.54 -2.33; Si 3.09 -1.49 0.52; Ti -3.41 -0.77 -0.80"}, "moving_most_across_the_top": "the guest", "at_the_end": {"neighbours": {"Si": {"count": 4, "shortest_Å": 2.24, "mean_Å": 2.43}, "Ti": {"count": 6, "shortest_Å": 2.4, "mean_Å": 2.9}}, "charge_e": -1.49, "volume_Å³": 20.2, "moment_μB": 0.0}, "jump_Å": 2.45, "neighbours_left_behind": 6, "other_atoms_that_moved_over_1_Å": [], "band": [[0.0, 0.0], [0.0, 0.06], [0.2, 0.42], [0.5, 0.81], [0.9, 1.32], [1.3, 1.77], [1.6, 2.09], [1.8, 2.18], [2.0, 2.11], [2.3, 1.9], [2.5, 1.85]], "other_bands'_tops_eV": ["2.21", "2.21", "2.41 (unfinished)", "2.41 (unfinished)", "2.43 (unfinished)"], "moved_with_spin": false, "rise_in_the_cell's_pressure_from_start_to_top_GPa": 0.52}}, {"cell": 3, "solution_energy_eV": {"r²SCAN": -1.62, "PBEsol": -1.51, "RPBE": -1.53}, "barrier_eV": {"r²SCAN": 1.29, "PBEsol": 1.26, "RPBE": 1.23}, "top_over_the_element_eV": {"r²SCAN": -0.33, "PBEsol": -0.25, "RPBE": -0.29}, "end_over_start_eV": {"r²SCAN": 1.18, "PBEsol": 1.19, "RPBE": 1.13}, "log10_of_the_hop's_rate_per_s": {"100 °C": {"r²SCAN": -4.5, "PBEsol": -4.1, "RPBE": -3.7, "spread": 0.8}, "400 °C": {"r²SCAN": 3.5, "PBEsol": 3.7, "RPBE": 3.9, "spread": 0.4}}, "in_r²SCAN": {"start's_distance_from_the_void_Å": 0.8, "at_the_start": {"neighbours": {"Si": {"count": 4, "shortest_Å": 2.3, "mean_Å": 2.41}, "Ti": {"count": 8, "shortest_Å": 2.55, "mean_Å": 2.9}}, "charge_e": -1.67, "volume_Å³": 19.8, "moment_μB": 0.0, "atoms_near": "Si 1.03 1.24 -1.63; Si -2.18 0.67 -0.47; Si 0.66 -1.74 -1.57; Ti -0.67 -0.52 2.41; Si 1.82 -0.05 1.81; Ti 1.18 2.22 0.99; Ti 2.72 -0.36 -0.61; Ti -1.99 -1.99 -0.43; Ti 1.14 -2.45 0.99; Ti -1.33 -0.21 -2.76; Ti -1.59 1.98 1.85; Ti -1.09 2.60 -1.50"}, "host_atoms_displaced_over_1_Å_at_the_start": {"Si": 1}, "rise_in_the_cell's_pressure_on_insertion_GPa": 1.3, "estimated_change_at_a_relaxed_volume_eV": {"solution_energy": -0.06, "barrier": 0.01}, "at_the_top": {"neighbours": {"Si": {"count": 3, "shortest_Å": 2.38, "mean_Å": 2.41}, "Ti": {"count": 7, "shortest_Å": 2.63, "mean_Å": 2.9}}, "charge_e": -1.48, "volume_Å³": 21.5, "moment_μB": 0.0}, "moving_most_across_the_top": "Si, 2.4 Å from the guest", "at_the_end": {"neighbours": {"Si": {"count": 3, "shortest_Å": 2.37, "mean_Å": 2.41}, "Ti": {"count": 7, "shortest_Å": 2.57, "mean_Å": 2.92}}, "charge_e": -1.54, "volume_Å³": 21.9, "moment_μB": 0.0}, "jump_Å": 1.83, "neighbours_left_behind": 4, "other_atoms_that_moved_over_1_Å": ["Si 2.0", "Si 1.3", "Si 1.2", "Si 1.0"], "band": [[0.0, 0.0], [0.0, 0.18], [0.1, 0.29], [0.5, 0.6], [0.8, 0.92], [1.1, 0.93], [1.3, 0.99], [1.5, 1.09], [1.7], [1.8, 1.13], [1.8, 1.05]], "other_bands'_tops_eV": ["1.78 (unfinished)", "1.98 (unfinished)", "2.14 (unfinished)", "2.23 (unfinished)"], "moved_with_spin": false, "rise_in_the_cell's_pressure_from_start_to_top_GPa": -0.15}}, {"cell": 3, "solution_energy_eV": {"r²SCAN": -0.62, "PBEsol": -0.71, "RPBE": -0.64}, "barrier_eV": {"r²SCAN": 0.87, "PBEsol": 1.01, "RPBE": 0.92}, "top_over_the_element_eV": {"r²SCAN": 0.25, "PBEsol": 0.31, "RPBE": 0.28}, "end_over_start_eV": {"r²SCAN": 0.12, "PBEsol": 0.34, "RPBE": 0.18}, "log10_of_the_hop's_rate_per_s": {"100 °C": {"r²SCAN": 1.1, "PBEsol": -0.8, "RPBE": 0.5, "spread": 1.9}, "400 °C": {"r²SCAN": 6.6, "PBEsol": 5.6, "RPBE": 6.3, "spread": 1.0}}, "in_r²SCAN": {"start's_distance_from_the_void_Å": 0.6, "at_the_start": {"neighbours": {"Si": {"count": 6, "shortest_Å": 2.43, "mean_Å": 2.66}, "Ti": {"count": 6, "shortest_Å": 2.4, "mean_Å": 2.77}}, "charge_e": -1.2, "volume_Å³": 17.9, "moment_μB": 0.0}, "host_atoms_displaced_over_1_Å_at_the_start": {}, "rise_in_the_cell's_pressure_on_insertion_GPa": 1.19, "estimated_change_at_a_relaxed_volume_eV": {"solution_energy": -0.05, "barrier": -0.04}, "at_the_top": {"neighbours": {"Si": {"count": 5, "shortest_Å": 2.37, "mean_Å": 2.52}, "Ti": {"count": 5, "shortest_Å": 2.43, "mean_Å": 2.69}}, "charge_e": -1.34, "volume_Å³": 18.4, "moment_μB": 0.0, "cell's_moment_μB": 1.1, "atoms_near": "Si 0.19 -1.12 -2.08; Ti 1.47 1.94 0.05; Ti -2.40 -0.27 -0.51; Si -1.43 -1.12 1.67; Si -1.23 2.15 0.53; Si 2.23 -1.28 0.08; Si -0.06 1.36 -2.27; Ti 0.83 -0.42 2.56; Ti 0.12 -2.75 0.13; Ti 2.40 0.42 -1.90; Si -1.35 0.93 3.09"}, "moving_most_across_the_top": "Ti, 2.5 Å from the guest", "at_the_end": {"neighbours": {"Si": {"count": 4, "shortest_Å": 2.33, "mean_Å": 2.4}, "Ti": {"count": 6, "shortest_Å": 2.51, "mean_Å": 2.94}}, "charge_e": -1.35, "volume_Å³": 20.0, "moment_μB": 0.0}, "jump_Å": 2.68, "neighbours_left_behind": 8, "other_atoms_that_moved_over_1_Å": ["Ti 1.6", "Si 1.1"], "band": [[0.0, 0.0], [0.1, 0.11], [0.3, 0.35], [0.6, 0.8], [0.8, 0.74], [1.0, 0.27], [1.2, 0.13], [1.3, 0.23], [1.3, 0.3], [2.2, 0.44], [2.7, 0.16]], "band's_warnings": ["neb_end_point"], "other_bands'_tops_eV": ["0.84", "0.85", "0.85", "0.85", "0.85"], "moved_with_spin": false, "rise_in_the_cell's_pressure_from_start_to_top_GPa": 0.4}}], "run_times": ["a search for paths on the learned potential PET-MAD-S 1.6 (109 atoms): 4,428 s on 16 vCPUs (AMD EPYC).", "r²SCAN relaxations and elastic bands in our DFT code, for a guest in a void, 12 runs (109 atoms): 49 to 92 s each on one H200.", "searches for saddles and their ends with a learned potential, and not DFT, 6 runs (109 atoms): 68 to 169 s each on one shared H100.", "r²SCAN relaxations and elastic bands in our DFT code, for a guest in a void (109 atoms): 52 s on one H100.", "searches for lower electronic states, and single points in r²SCAN, PBEsol and RPBE, in our DFT code, 2 runs (108 to 109 atoms): 35 to 132 s each on one H100.", "searches for lower electronic states, and single points in r²SCAN, PBEsol and RPBE, in our DFT code, 8 runs (108 to 109 atoms): 31 to 115 s each on one H200.", "r²SCAN relaxation of an element's crystal in our DFT code (1 atoms): 9 s on 8 vCPUs (AMD EPYC).", "PBEsol relaxation of an element's crystal in our DFT code (1 atoms): 7 s on 8 vCPUs (AMD EPYC).", "RPBE relaxation of an element's crystal in our DFT code (1 atoms): 9 s on 8 vCPUs (AMD EPYC)."]}